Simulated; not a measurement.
{"formula": "CaIn6Sn", "space_group": "P4/mmm", "property": "orbital make-up of the electronic states", "method": {"name": "r²SCAN, with Löwdin's projections of the states", "program": "our DFT code", "known_error": "In our tests on 61 crystals, our DFT code and VASP agreed within 0.05 eV on a centre and 1 point on a share nine times in ten, but another choice of orbitals often changes a share by 10 to 60% of itself, and typically moves a centre by 0.1 eV, or by 0.3 for an early metal's d and 0.7 for a metal's p."}, "notes": ["Our DFT code projects the states on free atoms' orbitals, made orthogonal by Löwdin's method, and our own script averages over energy, so counts and shares are approximate.", "A shell's centre is the mean energy of the middle 80% of its filled states, over all its element's atoms, and its marks are the means around their 10% and 90% points. Its count includes its share of the bonds, so a formally empty shell has one too.", "Energies are from the Fermi level, and states are counted down to −17 eV. A shell may have gaps between its marks, so its centre is a mean and needn't be a level. Weight in a distant band can pull a mark far out, and the centre too.", "Densities of states are of both spins, and are converged to about 5%, except beside narrow peaks and in dips. Those at the Fermi level are averaged over about 0.1 eV, so beside a steep edge they take in its tail.", "The rest of the states lies in shells that aren't named, such as most elements' outer s, or in no orbital, as between the atoms. Most metals' empty p shells aren't projected on, so their neighbours' counts and shares take in part of that weight.", "The empty d shell of Ca is projected on for the shares, and not for the counts.", "The d shell of Ca is wide enough to take in part of the neighbours' states, so its weight at the Fermi level can be too high.", "These states are calculated without spin–orbit coupling, which would split In 5p and Sn 5p.", "The remaining notes are on the crystal's structure and ground state.", "r²SCAN puts grey tin, the reference for Sn, about 0.1 eV per atom too far below white tin, the metal (against the real difference in Mehl et al., arXiv:2010.07168). So a metal's formation energy can be about 0.1 eV too high for each Sn atom, as our fit to measured intermetallics also finds, with a wide scatter. That changes its energy above the hull only where elemental Sn is a competing phase."], "values": {"filled_shells": {"In 5s": {"electrons_per_atom": 1.4, "centre_eV": -4.69, "lower_mark_eV": -8.2, "upper_mark_eV": -1.1}, "In 5p": {"electrons_per_atom": 1.9, "centre_eV": -3.19, "lower_mark_eV": -7.8, "upper_mark_eV": -0.5}, "Sn 5s": {"electrons_per_atom": 1.6, "centre_eV": -6.42, "lower_mark_eV": -9.6, "upper_mark_eV": -1.6}, "Sn 5p": {"electrons_per_atom": 2.2, "centre_eV": -3.4, "lower_mark_eV": -7.4, "upper_mark_eV": -0.7}}, "states_at_the_fermi_level_per_eV_per_atom": 0.45, "mean_states_per_eV_per_atom_in_ranges_from_the_fermi_level": {"−1.5 to 0 eV": 0.47, "−0.3 to 0 eV": 0.43, "0 to 0.3 eV": 0.46, "0 to 1.5 eV": 0.49}, "shares_at_the_fermi_level_percent": {"In 5p": 57, "In 5s": 17, "Ca 3d": 12, "Sn 5p": 9, "Sn 5s": 2, "the rest": 3}, "states_at_the_fermi_level_per_eV_per_atom_of_its_element": {"Ca 3d": 0.44, "In 5s": 0.1, "In 5p": 0.34, "Sn 5s": 0.074, "Sn 5p": 0.32}}, "structure": {"cell": {"a": 6.857, "c": 4.506}, "sites": [["Ca", "1a", 0, 0, 0], ["In", "2f", 0, 0.5, 0], ["In", "4k", 0.2556, 0.2556, 0.5], ["Sn", "1c", 0.5, 0.5, 0]], "relaxed_in": "r²SCAN", "starting_structure": "a calculated one from the Alexandria database"}, "ground_state": {"method": "r²SCAN", "program": "our DFT code", "energy_above_hull_meV_per_atom": 76, "magnetic_order": "none"}, "notes_on_the_results": {"notes": ["Within 1.5 eV of the Fermi level the density of states, per eV and atom and averaged over about 0.1 eV, is highest (0.54) at +0.75 eV. Within 1.5 eV of the Fermi level it is lowest (0.43) at −0.15 eV."]}, "run_times": {"this_property": ["Our DFT code, r²SCAN single point with density of states, 2 runs (8 atoms, 200 k-points, 1,500-point k-mesh for the density of states): 16 s each on 16 vCPUs (AMD EPYC).", "Of these, the runs added for the analysis of the shells (methods run: r²SCAN) used 4.3 vCPU-minutes.", "Of these, the runs added for the analysis of the Fermi level (methods run: r²SCAN) used 4.3 vCPU-minutes.", "A calculation may also rest on runs that weren't added for it."]}}